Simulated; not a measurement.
{"formula": "SrMgPd2Si2", "space_group": "P-3m1", "property": "relaxed structure and formation energy", "method": {"name": "r²SCAN", "program": "dft", "known_error": "On alloys and other crystals with few anions or none in our tests, it missed measured formation enthalpies by 0.05 eV per atom and volumes by 1.5% on average. Its competing phases and elements may have used one too. Put on one zero, their energies agreed within 0.13 meV per atom in nine of ten, but about one magnetic run in fifty ended in another state."}, "notes": ["A learned potential took the relaxation's first steps, and DFT finished it. No distortion of lower symmetry was looked for, except any that an order of spins or orbitals brings, so the crystal may be unstable against one.", "The hull is built from a list of measured and predicted phases of these elements, in the same method. Most of those were relaxed by a learned potential and then loosely by DFT, which in a few left the potential's cell as it was.", "In our tests the cohesive energies of 22 transition metals missed by 0.4 eV per atom on average, and a compound carries its elements' errors in proportion.", "The states at the Fermi level are averaged over about 0.1 eV.", "Our list of phases has no other structure of this formula, so none was compared."], "values": {"formation_energy_eV_per_atom": -0.69, "energy_above_hull_meV_per_atom": 14, "cohesive_energy_eV_per_atom": 4.2, "band_gap_eV": 0.0, "states_at_fermi_level_per_eV_per_atom": 0.39, "unenhanced_sommerfeld_coefficient_mJ_per_K2_per_mol_of_atoms": 0.91, "density_g_per_cm3": 5.43, "volume_Å3_per_atom": 19.41, "magnetic_order": "none", "dimensions_of_bonding": 3, "is_polar": false, "nearest_neighbours_Å": {"Pd–Si": 2.49, "Mg–Pd": 2.74, "Sr–Si": 3.33}, "neighbours": {"Sr": "6 Si at 3.33 Å, 6 Pd at 3.51 Å and 2 Mg at 3.66 Å", "Mg": "6 Pd at 2.74 Å, 6 Si at 2.86 Å and 2 Sr at 3.66 Å", "Pd": "4 Si (3 at 2.49 and 1 at 2.60 Å), 3 Mg at 2.74 Å, 3 Pd at 3.40 Å and 3 Sr at 3.51 Å", "Si": "4 Pd (3 at 2.49 and 1 at 2.60 Å), 3 Mg at 2.86 Å and 3 Sr at 3.33 Å"}, "shortest_distances_of_other_pairs_Å": {"Si–Si": 3.79}, "lowest_mixture_of_other_formulas": [{"formula": "Sr2PdSi3", "space_group": "Fmmm", "share_of_atoms": 0.333, "formation_energy_eV_per_atom": -0.701, "structure_is_from": "Alexandria"}, {"formula": "SrPd2Si2", "space_group": "I4/mmm", "share_of_atoms": 0.278, "formation_energy_eV_per_atom": -0.763, "structure_is_from": "the Materials Project"}, {"formula": "Mg4Pd4Si3", "space_group": "C2/c", "share_of_atoms": 0.204, "formation_energy_eV_per_atom": -0.617, "structure_is_by_analogy": true}, {"formula": "MgPd", "space_group": "Pm-3m", "share_of_atoms": 0.185, "formation_energy_eV_per_atom": -0.717, "structure_is_from": "the Materials Project"}], "energy_above_that_mixture_meV_per_atom": 14}, "structure": {"cell": {"a": 4.288, "c": 7.312}, "sites": [["Sr", "1a", 0, 0, 0], ["Mg", "1b", 0, 0, 0.5], ["Pd", "2d", "1/3", "2/3", 0.3404], ["Si", "2d", "1/3", "2/3", 0.6962]], "relaxed_in": "r²SCAN", "before_relaxation": {"source": "a calculated one from the Alexandria database", "space_group": "P-3m1", "cell": {"a": 4.319, "c": 7.291}, "sites": [["Sr", "1a", 0, 0, 0], ["Mg", "1b", 0, 0, 0.5], ["Pd", "2d", "1/3", "2/3", 0.335], ["Si", "2d", "1/3", "2/3", 0.6973]]}}, "notes_on_the_results": {"notes": ["The formation energy is relative to fcc Sr (ferromagnetic in r²SCAN, unlike the real metal; the moments lower that metal by about 8 meV per Sr atom), hcp Mg, fcc Pd (ferromagnetic in r²SCAN, unlike the real metal; the moments lower that metal by about 10 meV per Pd atom) and diamond Si.", "No lower state came from starting with parallel or opposed spins."]}, "run_times": {"relaxation_and_ground_state": ["The learned potential PET-MAD, first guess at the structure, which DFT may not use (6 atoms): 18 s on 4 vCPUs (AMD EPYC).", "r²SCAN single point, 10 runs: from 7 s (6 atoms, 320 k-points, light settings) to 14 s (12 atoms, 192 k-points, spin-polarised, light settings) on 4 vCPUs, summing to 1.7 min.", "r²SCAN single point, 2 runs (12 atoms, 160 k-points, spin-polarised, light settings): 9 to 10 s each on 16 vCPUs (AMD EPYC).", "r²SCAN relaxation (6 atoms, 375 k-points, 6 steps): 11 s on 4 vCPUs (AMD EPYC).", "r²SCAN relaxation (6 atoms, 972 k-points, 6 steps): 11 s on 16 vCPUs (AMD EPYC).", "r²SCAN single point with band energies (6 atoms, 450 k-points, bands at 237 k-points): 25 s on 4 vCPUs (AMD EPYC).", "Together these used 19 vCPU-minutes."]}}